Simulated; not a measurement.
{"material": "amorphous Ho₀.₇Ge₀.₃O₁.₆₅ on 4H-SiC", "family": "amorphous insulators on GaN and silicon carbide", "design": {"channel": "4H-SiC", "host": "Ho", "guest": "Ge", "share": 0.3, "nitrogen": 0}, "what": "one periodic stack of amorphous Ho₀.₇Ge₀.₃O₁.₆₅ and 4H-SiC(0001), with two interfaces", "formula": "Ho26C120Ge11H24O73Si120", "method": "Quenched from the melt with the learned potential PET-MAD, and partly relaxed in r²SCAN (our DFT code) with the channel's inner planes held. The barriers use this stack's line-up, HSE06 edges for the channel, and dielectric-dependent PBE0 edges for the vibrating glass. The channel is two mirrored halves, whose backs are capped with hydrogen and face each other across a gap.", "check_against_measurements": {"summary": "Barriers for holes were compared with 18 photoemission values from three groups, mostly of simple oxides on GaN. A change of insulator within one group's values was 0.63 eV off, against 1.03 eV for predicting no change, but among the metal oxides alone it was hardly better than predicting no change. Barriers for electrons failed the same check (1.6 eV off, no better than no change), and oxynitrides, the interface's own dipole and the other properties are unchecked.", "properties": {"barrier for holes": {"bar": "missed, with an error in a change of 0.63 eV, where 0.5 was allowed and predicting no change gives 1.03", "least_change_taken_as_resolved": "0.65 eV"}}, "failed": {"barrier for electrons": "an error in a change of 1.63 eV, against a bar of 0.50 and 1.60 for predicting no change"}}, "known_limit": "Against 12 measured cases on GaN and SiC, ten of this method's conduction edges were within about 0.8 eV, as often high as low. MgO's was about 3 eV too low, and that of an oxide of Al and Ti 1.5 eV too high. So a change in the barrier for electrons between insulators was no better than predicting none. Where our DFT code holds a lanthanide's 4f shell in the core, it uses pslibrary's PAW files with an added f projector. That projector was set by agreement with VASP, so a repeat in VASP isn't wholly independent.", "caveats": ["The learned potential treated Ho as Y. DFT has Ho with its 4f shell in the core, so the edges leave out any 4f levels.", "By our own rule, a cell is partly crystallised if its cations' strongest Bragg peak is over half a perfect crystal's. Glassy ones have 0.15 to 0.4 of it, and some lie between.", "The hybrid's gaps of these glasses can miss those of real films by about 2 eV either way. Silica's is 9.9 eV against a measured 8.9 (Afanas'ev and Stesmans, 2000), and MgO's barriers on GaN are 2.3 eV for holes and 0.1 for electrons, against a measured 1.2 and 2.8 (Supardan and colleagues, 2019)."], "quench_ps": 13.8, "partly_crystallised": false, "strongest_bragg_peak_of_the_cations": 0.223, "barriers_ev": {"electrons": -0.28, "holes": 2.912}, "r2scan_gap_at_one_k_point_ev": 2.154, "largest_force_left_ev_angstrom": 0.103, "structure_from_learned_potential": {"lattice_angstrom": [[9.228, 5.328, 0.0], [-9.228, 5.328, 0.0], [0.0, 0.0, 45.312]], "sites_fractional": [["Si", 0.9999, 0.5043, 0.6034], ["Si", 0.1697, 0.8324, 0.6035], ["Si", 0.9973, 0.0034, 0.6037], ["Si", 0.1659, 0.3343, 0.6046], ["Si", 0.3327, 0.6701, 0.6062], ["Si", 0.327, 0.162, 0.605], ["Si", 0.5005, 0.501, 0.6068], ["Si", 0.6672, 0.8333, 0.6064], ["Si", 0.5014, 0.0041, 0.6061], ["Si", 0.6715, 0.3371, 0.6064], ["Si", 0.8358, 0.6709, 0.6058], ["Si", 0.8364, 0.1699, 0.6044], ["C", 0.1683, 0.6666, 0.5901], ["C", 0.3348, 0.0006, 0.5906], ["C", 0.1651, 0.1687, 0.5904], ["C", 0.3336, 0.5024, 0.5927], ["C", 0.4999, 0.835, 0.5924], ["C", 0.4995, 0.3322, 0.5928], ["C", 0.6666, 0.6671, 0.5917], ["C", 0.831, 0.0007, 0.5907], ["C", 0.6688, 0.1695, 0.5918], ["C", 0.8332, 0.5029, 0.5909], ["C", 0.0027, 0.8375, 0.5914], ["C", 0.0014, 0.3368, 0.5906], ["Si", 0.1674, 0.6666, 0.5488], ["Si", 0.3339, 0.0002, 0.5492], ["Si", 0.1665, 0.167, 0.549], ["Si", 0.3336, 0.5007, 0.5499], ["Si", 0.4998, 0.8334, 0.55], ["Si", 0.5002, 0.3333, 0.5502], ["Si", 0.6664, 0.6665, 0.5499], ["Si", 0.8323, 0.9997, 0.5492], ["Si", 0.6668, 0.1671, 0.5497], ["Si", 0.8326, 0.5003, 0.5494], ["Si", 0.0003, 0.8341, 0.5494], ["Si", 0.0003, 0.3338, 0.549], ["C", 0.1667, 0.5, 0.5355], ["C", 0.3333, 0.8333, 0.5355], ["C", 0.1667, 1.0, 0.5355], ["C", 0.3333, 0.3333, 0.5355], ["C", 0.5, 0.6667, 0.5355], ["C", 0.5, 0.1667, 0.5355], ["C", 0.6667, 0.5, 0.5355], ["C", 0.8333, 0.8333, 0.5355], ["C", 0.6667, 1.0, 0.5355], ["C", 0.8333, 0.3333, 0.5355], ["C", 0.0, 0.6667, 0.5355], ["C", 0.0, 0.1667, 0.5355], ["Si", 0.1667, 0.5, 0.4937], ["Si", 0.3333, 0.8333, 0.4937], ["Si", 0.1667, 1.0, 0.4937], ["Si", 0.3333, 0.3333, 0.4937], ["Si", 0.5, 0.6667, 0.4937], ["Si", 0.5, 0.1667, 0.4937], ["Si", 0.6667, 0.5, 0.4937], ["Si", 0.8333, 0.8333, 0.4937], ["Si", 0.6667, 1.0, 0.4937], ["Si", 0.8333, 0.3333, 0.4937], ["Si", 0.0, 0.6667, 0.4937], ["Si", 0.0, 0.1667, 0.4937], ["C", 0.1667, 0.6667, 0.4797], ["C", 0.3333, 0.0, 0.4797], ["C", 0.1667, 0.1667, 0.4797], ["C", 0.3333, 0.5, 0.4797], ["C", 0.5, 0.8333, 0.4797], ["C", 0.5, 0.3333, 0.4797], ["C", 0.6667, 0.6667, 0.4797], ["C", 0.8333, 0.0, 0.4797], ["C", 0.6667, 0.1667, 0.4797], ["C", 0.8333, 0.5, 0.4797], ["C", 0.0, 0.8333, 0.4797], ["C", 0.0, 0.3333, 0.4797], ["Si", 0.1667, 0.6667, 0.4381], ["Si", 0.3333, 0.0, 0.4381], ["Si", 0.1667, 0.1667, 0.4381], ["Si", 0.3333, 0.5, 0.4381], ["Si", 0.5, 0.8333, 0.4381], ["Si", 0.5, 0.3333, 0.4381], ["Si", 0.6667, 0.6667, 0.4381], ["Si", 0.8333, 0.0, 0.4381], ["Si", 0.6667, 0.1667, 0.4381], ["Si", 0.8333, 0.5, 0.4381], ["Si", 0.0, 0.8333, 0.4381], ["Si", 0.0, 0.3333, 0.4381], ["C", 1.0, 0.5, 0.4243], ["C", 0.1667, 0.8333, 0.4243], ["C", 0.0, 0.0, 0.4243], ["C", 0.1667, 0.3333, 0.4243], ["C", 0.3333, 0.6667, 0.4243], ["C", 0.3333, 0.1667, 0.4243], ["C", 0.5, 0.5, 0.4243], ["C", 0.6667, 0.8333, 0.4243], ["C", 0.5, 1.0, 0.4243], ["C", 0.6667, 0.3333, 0.4243], ["C", 0.8333, 0.6667, 0.4243], ["C", 0.8333, 0.1667, 0.4243], ["Si", 1.0, 0.5, 0.3825], ["Si", 0.1667, 0.8333, 0.3825], ["Si", 0.0, 0.0, 0.3825], ["Si", 0.1667, 0.3333, 0.3825], ["Si", 0.3333, 0.6667, 0.3825], ["Si", 0.3333, 0.1667, 0.3825], ["Si", 0.5, 0.5, 0.3825], ["Si", 0.6667, 0.8333, 0.3825], ["Si", 0.5, 1.0, 0.3825], ["Si", 0.6667, 0.3333, 0.3825], ["Si", 0.8333, 0.6667, 0.3825], ["Si", 0.8333, 0.1667, 0.3825], ["C", 0.1667, 0.6667, 0.3686], ["C", 0.3333, 0.0, 0.3686], ["C", 0.1667, 0.1667, 0.3686], ["C", 0.3333, 0.5, 0.3686], ["C", 0.5, 0.8333, 0.3686], ["C", 0.5, 0.3333, 0.3686], ["C", 0.6667, 0.6667, 0.3686], ["C", 0.8333, 0.0, 0.3686], ["C", 0.6667, 0.1667, 0.3686], ["C", 0.8333, 0.5, 0.3686], ["C", 0.0, 0.8333, 0.3686], ["C", 0.0, 0.3333, 0.3686], ["H", 0.1667, 0.6667, 0.345], ["H", 0.3333, 0.0, 0.345], ["H", 0.1667, 0.1667, 0.345], ["H", 0.3333, 0.5, 0.345], ["H", 0.5, 0.8333, 0.345], ["H", 0.5, 0.3333, 0.345], ["H", 0.6667, 0.6667, 0.345], ["H", 0.8333, 0.0, 0.345], ["H", 0.6667, 0.1667, 0.345], ["H", 0.8333, 0.5, 0.345], ["H", 0.0, 0.8333, 0.345], ["H", 0.0, 0.3333, 0.345], ["Si", 0.9951, 0.4999, 0.9985], ["Si", 0.1672, 0.8367, 0.9993], ["Si", 0.0012, 0.0034, 0.9987], ["Si", 0.1699, 0.3423, 0.0003], ["Si", 0.3367, 0.6732, 0.0035], ["Si", 0.3324, 0.1692, 0.9989], ["Si", 0.5005, 0.5069, 0.9989], ["Si", 0.6667, 0.8377, 0.002], ["Si", 0.499, 0.0027, 0.999], ["Si", 0.6637, 0.3321, 0.9987], ["Si", 0.8318, 0.6669, 0.9981], ["Si", 0.8332, 0.1699, 0.9994], ["C", 0.1639, 0.6671, 0.0132], ["C", 0.3328, 0.002, 0.0136], ["C", 0.1659, 0.1703, 0.0132], ["C", 0.3369, 0.5055, 0.0148], ["C", 0.5021, 0.8395, 0.0154], ["C", 0.4997, 0.3383, 0.0123], ["C", 0.668, 0.6695, 0.0134], ["C", 0.8352, 0.0039, 0.0135], ["C", 0.6662, 0.1683, 0.0134], ["C", 0.831, 0.5012, 0.0129], ["C", 0.9986, 0.8345, 0.0125], ["C", 0.9988, 0.3367, 0.0134], ["Si", 0.1654, 0.6665, 0.0554], ["Si", 0.3333, 0.0004, 0.0552], ["Si", 0.1663, 0.1669, 0.055], ["Si", 0.3343, 0.5004, 0.056], ["Si", 0.5007, 0.835, 0.0563], ["Si", 0.5, 0.3344, 0.0548], ["Si", 0.667, 0.6665, 0.0554], ["Si", 0.8341, 0.0011, 0.0554], ["Si", 0.6665, 0.167, 0.0551], ["Si", 0.8329, 0.5001, 0.0549], ["Si", 0.9997, 0.8336, 0.0549], ["Si", 0.9993, 0.3339, 0.0552], ["C", 0.1667, 0.5, 0.0693], ["C", 0.3333, 0.8333, 0.0693], ["C", 0.1667, 1.0, 0.0693], ["C", 0.3333, 0.3333, 0.0693], ["C", 0.5, 0.6667, 0.0693], ["C", 0.5, 0.1667, 0.0693], ["C", 0.6667, 0.5, 0.0693], ["C", 0.8333, 0.8333, 0.0693], ["C", 0.6667, 1.0, 0.0693], ["C", 0.8333, 0.3333, 0.0693], ["C", 0.0, 0.6667, 0.0693], ["C", 0.0, 0.1667, 0.0693], ["Si", 0.1667, 0.5, 0.1111], ["Si", 0.3333, 0.8333, 0.1111], ["Si", 0.1667, 1.0, 0.1111], ["Si", 0.3333, 0.3333, 0.1111], ["Si", 0.5, 0.6667, 0.1111], ["Si", 0.5, 0.1667, 0.1111], ["Si", 0.6667, 0.5, 0.1111], ["Si", 0.8333, 0.8333, 0.1111], ["Si", 0.6667, 1.0, 0.1111], ["Si", 0.8333, 0.3333, 0.1111], ["Si", 0.0, 0.6667, 0.1111], ["Si", 0.0, 0.1667, 0.1111], ["C", 0.1667, 0.6667, 0.1251], ["C", 0.3333, 0.0, 0.1251], ["C", 0.1667, 0.1667, 0.1251], ["C", 0.3333, 0.5, 0.1251], ["C", 0.5, 0.8333, 0.1251], ["C", 0.5, 0.3333, 0.1251], ["C", 0.6667, 0.6667, 0.1251], ["C", 0.8333, 0.0, 0.1251], ["C", 0.6667, 0.1667, 0.1251], ["C", 0.8333, 0.5, 0.1251], ["C", 0.0, 0.8333, 0.1251], ["C", 0.0, 0.3333, 0.1251], ["Si", 0.1667, 0.6667, 0.1667], ["Si", 0.3333, 0.0, 0.1667], ["Si", 0.1667, 0.1667, 0.1667], ["Si", 0.3333, 0.5, 0.1667], ["Si", 0.5, 0.8333, 0.1667], ["Si", 0.5, 0.3333, 0.1667], ["Si", 0.6667, 0.6667, 0.1667], ["Si", 0.8333, 0.0, 0.1667], ["Si", 0.6667, 0.1667, 0.1667], ["Si", 0.8333, 0.5, 0.1667], ["Si", 0.0, 0.8333, 0.1667], ["Si", 0.0, 0.3333, 0.1667], ["C", 1.0, 0.5, 0.1805], ["C", 0.1667, 0.8333, 0.1805], ["C", 0.0, 0.0, 0.1805], ["C", 0.1667, 0.3333, 0.1805], ["C", 0.3333, 0.6667, 0.1805], ["C", 0.3333, 0.1667, 0.1805], ["C", 0.5, 0.5, 0.1805], ["C", 0.6667, 0.8333, 0.1805], ["C", 0.5, 1.0, 0.1805], ["C", 0.6667, 0.3333, 0.1805], ["C", 0.8333, 0.6667, 0.1805], ["C", 0.8333, 0.1667, 0.1805], ["Si", 1.0, 0.5, 0.2223], ["Si", 0.1667, 0.8333, 0.2223], ["Si", 0.0, 0.0, 0.2223], ["Si", 0.1667, 0.3333, 0.2223], ["Si", 0.3333, 0.6667, 0.2223], ["Si", 0.3333, 0.1667, 0.2223], ["Si", 0.5, 0.5, 0.2223], ["Si", 0.6667, 0.8333, 0.2223], ["Si", 0.5, 1.0, 0.2223], ["Si", 0.6667, 0.3333, 0.2223], ["Si", 0.8333, 0.6667, 0.2223], ["Si", 0.8333, 0.1667, 0.2223], ["C", 0.1667, 0.6667, 0.2362], ["C", 0.3333, 0.0, 0.2362], ["C", 0.1667, 0.1667, 0.2362], ["C", 0.3333, 0.5, 0.2362], ["C", 0.5, 0.8333, 0.2362], ["C", 0.5, 0.3333, 0.2362], ["C", 0.6667, 0.6667, 0.2362], ["C", 0.8333, 0.0, 0.2362], ["C", 0.6667, 0.1667, 0.2362], ["C", 0.8333, 0.5, 0.2362], ["C", 0.0, 0.8333, 0.2362], ["C", 0.0, 0.3333, 0.2362], ["H", 0.1667, 0.6667, 0.2598], ["H", 0.3333, 0.0, 0.2598], ["H", 0.1667, 0.1667, 0.2598], ["H", 0.3333, 0.5, 0.2598], ["H", 0.5, 0.8333, 0.2598], ["H", 0.5, 0.3333, 0.2598], ["H", 0.6667, 0.6667, 0.2598], ["H", 0.8333, 0.0, 0.2598], ["H", 0.6667, 0.1667, 0.2598], ["H", 0.8333, 0.5, 0.2598], ["H", 0.0, 0.8333, 0.2598], ["H", 0.0, 0.3333, 0.2598], ["O", 0.092, 0.2058, 0.7624], ["O", 0.8971, 0.6158, 0.7795], ["Ge", 0.2838, 0.3595, 0.7614], ["Ho", 0.3245, 0.4551, 0.681], ["O", 0.7667, 0.2028, 0.8345], ["Ge", 0.9843, 0.7419, 0.877], ["O", 0.503, 0.5318, 0.9615], ["Ho", 0.9776, 0.434, 0.8638], ["O", 0.295, 0.8534, 0.9058], ["O", 0.3326, 0.592, 0.9173], ["O", 0.3216, 0.0262, 0.6981], ["Ho", 0.5445, 0.8785, 0.6742], ["O", 0.1186, 0.1478, 0.6897], ["O", 0.8596, 0.1845, 0.6407], ["O", 0.9095, 0.8455, 0.7024], ["O", 0.837, 0.1669, 0.9628], ["O", 0.1589, 0.3237, 0.6417], ["O", 0.6709, 0.6196, 0.7447], ["O", 0.938, 0.6182, 0.8435], ["Ho", 0.2816, 0.4158, 0.8846], ["O", 0.2895, 0.4297, 0.7969], ["O", 0.7444, 0.3374, 0.8863], ["O", 0.8652, 0.0281, 0.9073], ["O", 0.0955, 0.8961, 0.8532], ["O", 0.2266, 0.5794, 0.8595], ["Ge", 0.0109, 0.6269, 0.8076], ["O", 0.1779, 0.3656, 0.9652], ["Ho", 0.4084, 0.3173, 0.8185], ["Ho", 0.3154, 0.6333, 0.8148], ["Ho", 0.4261, 0.7853, 0.8814], ["O", 0.9966, 0.0012, 0.962], ["O", 0.4803, 0.0429, 0.7521], ["O", 0.8441, 0.6811, 0.6412], ["Ge", 0.329, 0.9259, 0.7282], ["O", 0.0305, 0.4717, 0.8112], ["O", 0.3145, 0.4815, 0.7338], ["O", 0.1952, 0.1794, 0.9071], ["Ho", 0.8621, 0.3608, 0.6783], ["Ho", 0.8986, 0.2632, 0.7895], ["O", 0.998, 0.6048, 0.8991], ["O", 0.1941, 0.7532, 0.8043], ["O", 0.4877, 0.6065, 0.8625], ["Ho", 0.6627, 0.0279, 0.9316], ["O", 0.496, 0.3835, 0.6957], ["Ge", 0.4782, 0.6689, 0.9448], ["Ge", 0.639, 0.1885, 0.8625], ["O", 0.6423, 0.1913, 0.7036], ["O", 0.9276, 0.9106, 0.7705], ["Ho", 0.6891, 0.6175, 0.6759], ["Ho", 0.667, 0.9449, 0.8152], ["Ho", 0.0424, 0.0771, 0.8702], ["Ho", 0.7989, 0.4754, 0.9319], ["Ho", 0.7372, 0.6924, 0.7886], ["O", 0.3224, 0.6752, 0.6441], ["Ho", 0.6161, 0.3829, 0.7342], ["Ho", 0.1149, 0.9399, 0.6714], ["Ge", 0.6609, 0.1058, 0.7386], ["O", 0.7801, 0.6664, 0.8847], ["Ho", 0.5112, 0.714, 0.738], ["O", 0.1741, 0.8151, 0.6394], ["Ge", 0.0079, 0.1731, 0.6619], ["O", 0.6574, 0.8339, 0.9654], ["O", 0.5029, 0.9998, 0.9631], ["O", 0.5891, 0.0367, 0.885], ["O", 0.9115, 0.1907, 0.6933], ["O", 0.5904, 0.7915, 0.9155], ["O", 0.3286, 0.1631, 0.9637], ["O", 0.3863, 0.8075, 0.7148], ["O", 0.0476, 0.3179, 0.8911], ["O", 0.9847, 0.5036, 0.9615], ["O", 0.0203, 0.8728, 0.9059], ["Ge", 0.6635, 0.647, 0.854], ["O", 0.6654, 0.328, 0.9628], ["O", 0.6805, 0.9599, 0.7199], ["O", 0.0967, 0.7318, 0.6904], ["O", 0.5208, 0.6698, 0.6918], ["O", 0.6677, 0.8341, 0.6423], ["O", 0.218, 0.0835, 0.8022], ["O", 0.1278, 0.4967, 0.6853], ["O", 0.7702, 0.2907, 0.754], ["O", 0.4221, 0.3176, 0.7666], ["O", 0.4489, 0.8658, 0.8342], ["Ho", 0.96, 0.706, 0.7296], ["O", 0.486, 0.1735, 0.843], ["Ho", 0.8252, 0.8331, 0.9305], ["Ho", 0.4853, 0.1993, 0.6701], ["O", 0.0016, 0.5165, 0.6398], ["O", 0.9925, 0.0169, 0.6404], ["O", 0.2443, 0.2637, 0.8501], ["O", 0.956, 0.1044, 0.8175], ["O", 0.3027, 0.1368, 0.6405], ["Ho", 0.2938, 0.9576, 0.8282], ["Ge", 0.1506, 0.6471, 0.6635], ["Ge", 0.0513, 0.0613, 0.7912], ["O", 0.4959, 0.4999, 0.6428], ["O", 0.7367, 0.0521, 0.7728], ["O", 0.8232, 0.6597, 0.9611], ["O", 0.5425, 0.739, 0.7887], ["O", 0.6852, 0.3389, 0.6428], ["Ho", 0.9261, 0.0335, 0.7236], ["O", 0.1675, 0.8324, 0.963], ["O", 0.7589, 0.8143, 0.835], ["O", 0.8028, 0.5099, 0.7037], ["Ho", 0.1771, 0.6662, 0.935], ["Ho", 0.0362, 0.2063, 0.9355], ["Ho", 0.2405, 0.0124, 0.9293], ["O", 0.6304, 0.5204, 0.8253], ["O", 0.3508, 0.6901, 0.9672], ["O", 0.5051, 0.0137, 0.6423], ["O", 0.171, 0.8583, 0.7479]]}, "structure_after_r2scan": {"lattice_angstrom": [[9.228, 5.328, 0.0], [-9.228, 5.328, 0.0], [0.0, 0.0, 45.312]], "sites_fractional": [["Si", 0.9991, 0.5013, 0.6035], ["Si", 0.1689, 0.8298, 0.604], ["Si", 0.9974, 0.0005, 0.604], ["Si", 0.1655, 0.3314, 0.6046], ["Si", 0.3321, 0.6677, 0.6061], ["Si", 0.3272, 0.1593, 0.6055], ["Si", 0.499, 0.4971, 0.6068], ["Si", 0.6669, 0.8308, 0.6061], ["Si", 0.5014, 0.0007, 0.6063], ["Si", 0.6705, 0.3343, 0.6067], ["Si", 0.8344, 0.6678, 0.606], ["Si", 0.8366, 0.1675, 0.6045], ["C", 0.1672, 0.6643, 0.5903], ["C", 0.3345, 0.998, 0.591], ["C", 0.1653, 0.166, 0.5907], ["C", 0.3329, 0.5001, 0.5928], ["C", 0.4996, 0.8326, 0.5923], ["C", 0.4989, 0.3295, 0.5929], ["C", 0.6656, 0.6642, 0.5918], ["C", 0.8315, 0.9987, 0.5909], ["C", 0.6686, 0.1671, 0.5921], ["C", 0.8326, 0.5003, 0.5912], ["C", 0.0019, 0.8348, 0.5917], ["C", 0.0013, 0.3346, 0.5908], ["Si", 0.1672, 0.6662, 0.549], ["Si", 0.3339, 0.9998, 0.5495], ["Si", 0.1665, 0.1666, 0.5492], ["Si", 0.3334, 0.5003, 0.5499], ["Si", 0.4996, 0.8331, 0.55], ["Si", 0.5001, 0.3327, 0.5503], ["Si", 0.6662, 0.6659, 0.5499], ["Si", 0.8325, 0.9995, 0.5493], ["Si", 0.6668, 0.1667, 0.5498], ["Si", 0.8325, 0.4998, 0.5495], ["Si", 0.0002, 0.8337, 0.5495], ["Si", 0.0003, 0.3336, 0.5491], ["C", 0.1667, 0.5, 0.5355], ["C", 0.3333, 0.8333, 0.5355], ["C", 0.1667, 1.0, 0.5355], ["C", 0.3333, 0.3333, 0.5355], ["C", 0.5, 0.6667, 0.5355], ["C", 0.5, 0.1667, 0.5355], ["C", 0.6667, 0.5, 0.5355], ["C", 0.8333, 0.8333, 0.5355], ["C", 0.6667, 1.0, 0.5355], ["C", 0.8333, 0.3333, 0.5355], ["C", 0.0, 0.6667, 0.5355], ["C", 0.0, 0.1667, 0.5355], ["Si", 0.1667, 0.5, 0.4937], ["Si", 0.3333, 0.8333, 0.4937], ["Si", 0.1667, 1.0, 0.4937], ["Si", 0.3333, 0.3333, 0.4937], ["Si", 0.5, 0.6667, 0.4937], ["Si", 0.5, 0.1667, 0.4937], ["Si", 0.6667, 0.5, 0.4937], ["Si", 0.8333, 0.8333, 0.4937], ["Si", 0.6667, 1.0, 0.4937], ["Si", 0.8333, 0.3333, 0.4937], ["Si", 0.0, 0.6667, 0.4937], ["Si", 0.0, 0.1667, 0.4937], ["C", 0.1667, 0.6667, 0.4797], ["C", 0.3333, 0.0, 0.4797], ["C", 0.1667, 0.1667, 0.4797], ["C", 0.3333, 0.5, 0.4797], ["C", 0.5, 0.8333, 0.4797], ["C", 0.5, 0.3333, 0.4797], ["C", 0.6667, 0.6667, 0.4797], ["C", 0.8333, 0.0, 0.4797], ["C", 0.6667, 0.1667, 0.4797], ["C", 0.8333, 0.5, 0.4797], ["C", 0.0, 0.8333, 0.4797], ["C", 0.0, 0.3333, 0.4797], ["Si", 0.1667, 0.6667, 0.4381], ["Si", 0.3333, 0.0, 0.4381], ["Si", 0.1667, 0.1667, 0.4381], ["Si", 0.3333, 0.5, 0.4381], ["Si", 0.5, 0.8333, 0.4381], ["Si", 0.5, 0.3333, 0.4381], ["Si", 0.6667, 0.6667, 0.4381], ["Si", 0.8333, 0.0, 0.4381], ["Si", 0.6667, 0.1667, 0.4381], ["Si", 0.8333, 0.5, 0.4381], ["Si", 0.0, 0.8333, 0.4381], ["Si", 0.0, 0.3333, 0.4381], ["C", 1.0, 0.5, 0.4243], ["C", 0.1667, 0.8333, 0.4243], ["C", 0.0, 0.0, 0.4243], ["C", 0.1667, 0.3333, 0.4243], ["C", 0.3333, 0.6667, 0.4243], ["C", 0.3333, 0.1667, 0.4243], ["C", 0.5, 0.5, 0.4243], ["C", 0.6667, 0.8333, 0.4243], ["C", 0.5, 1.0, 0.4243], ["C", 0.6667, 0.3333, 0.4243], ["C", 0.8333, 0.6667, 0.4243], ["C", 0.8333, 0.1667, 0.4243], ["Si", 1.0, 0.5, 0.3825], ["Si", 0.1667, 0.8333, 0.3825], ["Si", 0.0, 0.0, 0.3825], ["Si", 0.1667, 0.3333, 0.3825], ["Si", 0.3333, 0.6667, 0.3825], ["Si", 0.3333, 0.1667, 0.3825], ["Si", 0.5, 0.5, 0.3825], ["Si", 0.6667, 0.8333, 0.3825], ["Si", 0.5, 1.0, 0.3825], ["Si", 0.6667, 0.3333, 0.3825], ["Si", 0.8333, 0.6667, 0.3825], ["Si", 0.8333, 0.1667, 0.3825], ["C", 0.1667, 0.6667, 0.3686], ["C", 0.3333, 0.0, 0.3686], ["C", 0.1667, 0.1667, 0.3686], ["C", 0.3333, 0.5, 0.3686], ["C", 0.5, 0.8333, 0.3686], ["C", 0.5, 0.3333, 0.3686], ["C", 0.6667, 0.6667, 0.3686], ["C", 0.8333, 0.0, 0.3686], ["C", 0.6667, 0.1667, 0.3686], ["C", 0.8333, 0.5, 0.3686], ["C", 0.0, 0.8333, 0.3686], ["C", 0.0, 0.3333, 0.3686], ["H", 0.1667, 0.6667, 0.345], ["H", 0.3333, 0.0, 0.345], ["H", 0.1667, 0.1667, 0.345], ["H", 0.3333, 0.5, 0.345], ["H", 0.5, 0.8333, 0.345], ["H", 0.5, 0.3333, 0.345], ["H", 0.6667, 0.6667, 0.345], ["H", 0.8333, 0.0, 0.345], ["H", 0.6667, 0.1667, 0.345], ["H", 0.8333, 0.5, 0.345], ["H", 0.0, 0.8333, 0.345], ["H", 0.0, 0.3333, 0.345], ["Si", 0.9955, 0.4978, 0.9988], ["Si", 0.1676, 0.8341, 0.9993], ["Si", 0.9998, 0.9996, 0.9988], ["Si", 0.1688, 0.339, 0.9998], ["Si", 0.3364, 0.6705, 0.0034], ["Si", 0.3311, 0.1658, 0.9984], ["Si", 0.4997, 0.5036, 0.999], ["Si", 0.6663, 0.8348, 0.0019], ["Si", 0.4993, 0.0003, 0.9988], ["Si", 0.6633, 0.3295, 0.9987], ["Si", 0.8309, 0.6635, 0.9984], ["Si", 0.8332, 0.1671, 0.9989], ["C", 0.1644, 0.6653, 0.0131], ["C", 0.3331, 0.0002, 0.0133], ["C", 0.1653, 0.1678, 0.0129], ["C", 0.3355, 0.5024, 0.0145], ["C", 0.5016, 0.8369, 0.0152], ["C", 0.4987, 0.335, 0.012], ["C", 0.6672, 0.6669, 0.0134], ["C", 0.8344, 0.0013, 0.0134], ["C", 0.6664, 0.1661, 0.0131], ["C", 0.8307, 0.4985, 0.0129], ["C", 0.9986, 0.8318, 0.0123], ["C", 0.9985, 0.3341, 0.0131], ["Si", 0.1656, 0.6661, 0.0554], ["Si", 0.3334, 0.0, 0.055], ["Si", 0.1662, 0.1665, 0.0549], ["Si", 0.334, 0.4999, 0.0559], ["Si", 0.5007, 0.8347, 0.0562], ["Si", 0.4997, 0.3338, 0.0547], ["Si", 0.6669, 0.6662, 0.0554], ["Si", 0.8339, 0.0007, 0.0554], ["Si", 0.6666, 0.1665, 0.055], ["Si", 0.8328, 0.4996, 0.055], ["Si", 0.9997, 0.8331, 0.0548], ["Si", 0.9992, 0.3333, 0.0551], ["C", 0.1667, 0.5, 0.0693], ["C", 0.3333, 0.8333, 0.0693], ["C", 0.1667, 1.0, 0.0693], ["C", 0.3333, 0.3333, 0.0693], ["C", 0.5, 0.6667, 0.0693], ["C", 0.5, 0.1667, 0.0693], ["C", 0.6667, 0.5, 0.0693], ["C", 0.8333, 0.8333, 0.0693], ["C", 0.6667, 1.0, 0.0693], ["C", 0.8333, 0.3333, 0.0693], ["C", 0.0, 0.6667, 0.0693], ["C", 0.0, 0.1667, 0.0693], ["Si", 0.1667, 0.5, 0.1111], ["Si", 0.3333, 0.8333, 0.1111], ["Si", 0.1667, 1.0, 0.1111], ["Si", 0.3333, 0.3333, 0.1111], ["Si", 0.5, 0.6667, 0.1111], ["Si", 0.5, 0.1667, 0.1111], ["Si", 0.6667, 0.5, 0.1111], ["Si", 0.8333, 0.8333, 0.1111], ["Si", 0.6667, 1.0, 0.1111], ["Si", 0.8333, 0.3333, 0.1111], ["Si", 0.0, 0.6667, 0.1111], ["Si", 0.0, 0.1667, 0.1111], ["C", 0.1667, 0.6667, 0.1251], ["C", 0.3333, 0.0, 0.1251], ["C", 0.1667, 0.1667, 0.1251], ["C", 0.3333, 0.5, 0.1251], ["C", 0.5, 0.8333, 0.1251], ["C", 0.5, 0.3333, 0.1251], ["C", 0.6667, 0.6667, 0.1251], ["C", 0.8333, 0.0, 0.1251], ["C", 0.6667, 0.1667, 0.1251], ["C", 0.8333, 0.5, 0.1251], ["C", 0.0, 0.8333, 0.1251], ["C", 0.0, 0.3333, 0.1251], ["Si", 0.1667, 0.6667, 0.1667], ["Si", 0.3333, 0.0, 0.1667], ["Si", 0.1667, 0.1667, 0.1667], ["Si", 0.3333, 0.5, 0.1667], ["Si", 0.5, 0.8333, 0.1667], ["Si", 0.5, 0.3333, 0.1667], ["Si", 0.6667, 0.6667, 0.1667], ["Si", 0.8333, 0.0, 0.1667], ["Si", 0.6667, 0.1667, 0.1667], ["Si", 0.8333, 0.5, 0.1667], ["Si", 0.0, 0.8333, 0.1667], ["Si", 0.0, 0.3333, 0.1667], ["C", 1.0, 0.5, 0.1805], ["C", 0.1667, 0.8333, 0.1805], ["C", 0.0, 0.0, 0.1805], ["C", 0.1667, 0.3333, 0.1805], ["C", 0.3333, 0.6667, 0.1805], ["C", 0.3333, 0.1667, 0.1805], ["C", 0.5, 0.5, 0.1805], ["C", 0.6667, 0.8333, 0.1805], ["C", 0.5, 1.0, 0.1805], ["C", 0.6667, 0.3333, 0.1805], ["C", 0.8333, 0.6667, 0.1805], ["C", 0.8333, 0.1667, 0.1805], ["Si", 1.0, 0.5, 0.2223], ["Si", 0.1667, 0.8333, 0.2223], ["Si", 0.0, 0.0, 0.2223], ["Si", 0.1667, 0.3333, 0.2223], ["Si", 0.3333, 0.6667, 0.2223], ["Si", 0.3333, 0.1667, 0.2223], ["Si", 0.5, 0.5, 0.2223], ["Si", 0.6667, 0.8333, 0.2223], ["Si", 0.5, 1.0, 0.2223], ["Si", 0.6667, 0.3333, 0.2223], ["Si", 0.8333, 0.6667, 0.2223], ["Si", 0.8333, 0.1667, 0.2223], ["C", 0.1667, 0.6667, 0.2362], ["C", 0.3333, 0.0, 0.2362], ["C", 0.1667, 0.1667, 0.2362], ["C", 0.3333, 0.5, 0.2362], ["C", 0.5, 0.8333, 0.2362], ["C", 0.5, 0.3333, 0.2362], ["C", 0.6667, 0.6667, 0.2362], ["C", 0.8333, 0.0, 0.2362], ["C", 0.6667, 0.1667, 0.2362], ["C", 0.8333, 0.5, 0.2362], ["C", 0.0, 0.8333, 0.2362], ["C", 0.0, 0.3333, 0.2362], ["H", 0.1667, 0.6667, 0.2598], ["H", 0.3333, 0.0, 0.2598], ["H", 0.1667, 0.1667, 0.2598], ["H", 0.3333, 0.5, 0.2598], ["H", 0.5, 0.8333, 0.2598], ["H", 0.5, 0.3333, 0.2598], ["H", 0.6667, 0.6667, 0.2598], ["H", 0.8333, 0.0, 0.2598], ["H", 0.6667, 0.1667, 0.2598], ["H", 0.8333, 0.5, 0.2598], ["H", 0.0, 0.8333, 0.2598], ["H", 0.0, 0.3333, 0.2598], ["O", 0.1033, 0.1878, 0.7611], ["O", 0.8967, 0.6031, 0.7799], ["Ge", 0.2902, 0.3466, 0.7616], ["Ho", 0.3215, 0.4379, 0.6811], ["O", 0.7589, 0.1783, 0.8327], ["Ge", 0.9837, 0.7313, 0.8782], ["O", 0.5019, 0.5266, 0.9617], ["Ho", 0.9829, 0.428, 0.8644], ["O", 0.2962, 0.8431, 0.9049], ["O", 0.3312, 0.5843, 0.9173], ["O", 0.3206, 0.0113, 0.6987], ["Ho", 0.5394, 0.8608, 0.6733], ["O", 0.1211, 0.1448, 0.6897], ["O", 0.8607, 0.1809, 0.6409], ["O", 0.9223, 0.8475, 0.7038], ["O", 0.8377, 0.1613, 0.9621], ["O", 0.1586, 0.3191, 0.6418], ["O", 0.6744, 0.6072, 0.7442], ["O", 0.9415, 0.6121, 0.8441], ["Ho", 0.2831, 0.4057, 0.8853], ["O", 0.29, 0.4159, 0.7969], ["O", 0.7507, 0.3252, 0.8847], ["O", 0.8669, 0.0173, 0.9071], ["O", 0.096, 0.8904, 0.8557], ["O", 0.2293, 0.5648, 0.8599], ["Ge", 0.0103, 0.6149, 0.8082], ["O", 0.1744, 0.3577, 0.9645], ["Ho", 0.4098, 0.3023, 0.8187], ["Ho", 0.3134, 0.6184, 0.8154], ["Ho", 0.4281, 0.7735, 0.8814], ["O", 0.992, 0.9937, 0.962], ["O", 0.4784, 0.0172, 0.752], ["O", 0.8395, 0.6738, 0.6415], ["Ge", 0.3267, 0.9046, 0.728], ["O", 0.0278, 0.4581, 0.8126], ["O", 0.3206, 0.4672, 0.7335], ["O", 0.1918, 0.1647, 0.9069], ["Ho", 0.8619, 0.3519, 0.6777], ["Ho", 0.8898, 0.2474, 0.7913], ["O", 0.001, 0.5913, 0.8989], ["O", 0.1942, 0.7403, 0.8064], ["O", 0.4898, 0.5942, 0.8639], ["Ho", 0.6627, 0.018, 0.9319], ["O", 0.4978, 0.3676, 0.6957], ["Ge", 0.477, 0.662, 0.9448], ["Ge", 0.6411, 0.1737, 0.8619], ["O", 0.6444, 0.1846, 0.7046], ["O", 0.9271, 0.8944, 0.7711], ["Ho", 0.6796, 0.5886, 0.6749], ["Ho", 0.662, 0.9255, 0.8133], ["Ho", 0.0434, 0.077, 0.8695], ["Ho", 0.8053, 0.4731, 0.9333], ["Ho", 0.736, 0.6774, 0.7882], ["O", 0.3228, 0.6739, 0.644], ["Ho", 0.6196, 0.3693, 0.7342], ["Ho", 0.115, 0.9334, 0.6721], ["Ge", 0.6597, 0.0903, 0.7386], ["O", 0.7809, 0.6584, 0.8845], ["Ho", 0.5141, 0.6996, 0.7367], ["O", 0.1718, 0.8111, 0.6399], ["Ge", 0.0085, 0.1674, 0.6618], ["O", 0.6579, 0.8302, 0.9651], ["O", 0.504, 0.9955, 0.9628], ["O", 0.5905, 0.0238, 0.8851], ["O", 0.9129, 0.1854, 0.6935], ["O", 0.5896, 0.7831, 0.9155], ["O", 0.3239, 0.156, 0.9631], ["O", 0.3847, 0.7878, 0.7137], ["O", 0.0485, 0.3007, 0.8896], ["O", 0.9863, 0.5017, 0.9616], ["O", 0.0183, 0.8498, 0.9092], ["Ge", 0.6637, 0.6356, 0.8538], ["O", 0.6656, 0.3246, 0.9627], ["O", 0.6806, 0.948, 0.7185], ["O", 0.0938, 0.7217, 0.6905], ["O", 0.5212, 0.6527, 0.6911], ["O", 0.6664, 0.8296, 0.6418], ["O", 0.2186, 0.0681, 0.8036], ["O", 0.1316, 0.4892, 0.6851], ["O", 0.7576, 0.2714, 0.7565], ["O", 0.4305, 0.3077, 0.7674], ["O", 0.449, 0.8486, 0.8341], ["Ho", 0.9577, 0.6977, 0.7295], ["O", 0.4864, 0.1587, 0.843], ["Ho", 0.824, 0.8246, 0.9309], ["Ho", 0.4847, 0.1825, 0.6703], ["O", 0.0007, 0.5103, 0.6401], ["O", 0.9935, 0.0114, 0.6409], ["O", 0.2505, 0.2565, 0.8507], ["O", 0.9609, 0.096, 0.8164], ["O", 0.3061, 0.1343, 0.6412], ["Ho", 0.2901, 0.9431, 0.8304], ["Ge", 0.1502, 0.6393, 0.6636], ["Ge", 0.0547, 0.048, 0.7907], ["O", 0.4914, 0.4902, 0.6428], ["O", 0.7443, 0.0376, 0.7713], ["O", 0.8213, 0.6525, 0.9613], ["O", 0.5412, 0.7234, 0.7876], ["O", 0.6821, 0.3354, 0.6435], ["Ho", 0.9283, 0.0298, 0.7238], ["O", 0.17, 0.8271, 0.9629], ["O", 0.7537, 0.8011, 0.8341], ["O", 0.8039, 0.4982, 0.704], ["Ho", 0.1792, 0.6617, 0.9353], ["Ho", 0.0362, 0.1934, 0.9355], ["Ho", 0.2398, 0.0019, 0.9293], ["O", 0.6285, 0.5082, 0.8251], ["O", 0.3512, 0.686, 0.9669], ["O", 0.5061, 0.0065, 0.6428], ["O", 0.1699, 0.8329, 0.7481]]}, "definitions": "The barrier for holes is the channel's valence edge less the insulator's, and that for electrons is the insulator's conduction edge less the channel's. By our own rule, the glass's valence edge passes over one filled level for every 20 anions, which in oxides usually puts it 0.2 to 0.7 eV under the highest, and with nitrogen can put it further. Its conduction edge passes over up to as many empty levels that are spread over fewer than ten atoms.", "run_times": ["r²SCAN and HSE06 on the channel's crystal in our DFT code (8 atoms): 8 s on 16 vCPUs (Intel Xeon).", "melt, quench and vibrations of the glass with PET-MAD, 6 runs (106 atoms): 1,699 to 2,194 s each on 4 vCPUs (AMD EPYC).", "r²SCAN relaxation of the glass in our DFT code, 6 runs (106 atoms): 118 to 407 s each on 16 vCPUs (AMD EPYC, Intel Xeon).", "levels of the glass in our DFT code, once with HSE06 and twice with dielectric-dependent PBE0, 6 runs (106 atoms): 286 to 583 s each on 16 vCPUs (AMD EPYC, Intel Xeon).", "melt and quench of the insulator on the channel with PET-MAD, 10 runs (278 atoms): 779 to 1,866 s each on 16 vCPUs (AMD EPYC, Intel Xeon).", "r²SCAN relaxation of the stack in our DFT code, 10 runs (374 atoms): 224 to 546 s each on 16 vCPUs (AMD EPYC, Intel Xeon)."]}